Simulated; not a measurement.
{"formula": "Ag2ZnGa6", "space_group": "C2/m", "property": "plasma frequency and Fermi velocity", "method": {"name": "r²SCAN", "program": "The DFT code and BoltzTraP2 26.3.1", "known_error": "In our tests on 28 metals, its plasma frequencies missed the measured ones by 13% in the median and were mostly too high, most of all in the magnets Fe and FeSn, at 1.7 and 2.6 times the measured."}, "notes": ["BoltzTraP2 interpolated the bands from 7922 irreducible k-points. The sums over the Fermi surface are at 300 K, without spin–orbit coupling. The plasma frequency is Drude's, unscreened. All electrons are taken to have one mean free path λ, which isn't calculated. Correlations that make electrons heavier are left out."], "caution": "The crystal's structure or ground state is in some doubt; see the notes after the results.", "values": {"plasma_frequency_eV": 6.16, "rms_fermi_velocity_1e5_m_per_s": 10.3, "resistivity_times_mean_free_path_1e-16_ohm_m2": 14.2, "lowest_plasma_frequency_eV": 5.14, "highest_plasma_frequency_eV": 7.63, "resistivity_times_mean_free_path_along_best_axis_1e-16_ohm_m2": 9.89, "resistivity_times_mean_free_path_along_worst_axis_1e-16_ohm_m2": 18.9}, "structure": {"cell": {"a": 13.441, "b": 2.866, "c": 8.38, "beta": 98.82}, "sites": [["Ag", "4i", 0.4428, 0, 0.2652], ["Zn", "2a", 0, 0, 0], ["Ga", "4i", 0.1162, 0, 0.3224], ["Ga", "4i", 0.2066, 0, 0.633], ["Ga", "4i", 0.3256, 0, 0.9487]], "relaxed_in": "r²SCAN", "starting_structure": "a calculated one from the Alexandria database"}, "ground_state": {"method": "r²SCAN", "program": "dft", "energy_above_hull_meV_per_atom": 94, "magnetic_order": "none"}, "notes_on_the_results": {"notes": ["The plasma frequency is 7.63 eV along b, 5.41 at 14° from the normal to the bc plane and 5.14 at 14° from c, with a root mean square of 6.16. On their own k-mesh, these sums have 0.24 states per eV and atom at the Fermi level.", "The resistivity times λ is 9.89 × 10⁻¹⁶ Ω m² along b, 17.6 at 13° from the normal to the bc plane and 18.9 at 13° from c, with a harmonic mean of 14.2.", "The remaining notes are on the crystal's structure and ground state.", "The crystal's relaxation moved far from the starting structure."]}, "run_times": {"this_property": ["r²SCAN single point with band energies, 14 runs (9 atoms, 320 k-points): from 12 s (bands at 148 k-points) to 32 s (bands at 1,584 k-points) on 16 vCPUs (AMD EPYC), summing to 5.2 min.", "BoltzTraP2, band interpolation and Boltzmann transport, 4 runs (9 atoms): from 6 s (4 bands, 148 irreducible k-points) to 51 s (6 bands, 2,783 irreducible k-points) on 4 vCPUs (AMD EPYC), summing to 78 s.", "BoltzTraP2, band interpolation and Boltzmann transport (9 atoms, 6 bands, 7,922 irreducible k-points): 2.9 min on 32 vCPUs (Intel Xeon).", "Together these used 3.0 vCPU-hours."]}}